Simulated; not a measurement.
{"formula": "Ba5NbN5", "space_group": "Pbcm", "property": "spin–orbit splittings at the band edges", "method": {"name": "r²SCAN with spin–orbit coupling", "program": "dft", "known_error": "In our tests on 11 semiconductors with no atom heavier than tellurium, r²SCAN's split-off energies were typically 5% under the measured ones (in Carrier and Wei, arXiv:cond-mat/0403409), while its gaps are usually too narrow, and its spin splittings have had only one test against measurement (Sakano et al., arXiv:1205.3005)."}, "notes": ["The bands, and so the gap, were made self-consistent with spin–orbit coupling, with no atom moved.", "The crystal has an inversion, which with time reversal keeps every level twofold, so no band's spins are split.", "Coordinates of k are in the reciprocal axes of the conventional cell.", "The remaining notes are on the crystal's structure and ground state.", "The gap in r²SCAN is typically 20 to 30% too narrow, by our tests."], "structure": {"cell": {"a": 6.752, "b": 18.856, "c": 7.676}, "sites": [["Ba", "4c", 0.0381, 0.25, 0], ["Ba", "4d", 0.1914, 0.0793, 0.25], ["Ba", "4d", 0.4943, 0.2342, 0.25], ["Ba", "8e", 0.278, 0.5728, 0.0077], ["Nb", "4d", 0.2846, 0.409, 0.25], ["N", "4d", 0.0216, 0.4553, 0.25], ["N", "4d", 0.1563, 0.6825, 0.25], ["N", "4d", 0.4808, 0.485, 0.25], ["N", "8e", 0.3467, 0.1491, 0.5421]], "relaxed_in": "r²SCAN", "starting_structure": "a guess, made by putting other elements into another crystal's structure, and relaxing or resizing it with learned potentials"}, "values": {"r²SCAN_gap_without_the_coupling_eV": 1.35, "r²SCAN_gap_with_the_coupling_eV": 1.35, "valence_top_at": "near k = (0.42, 0, 0)", "conduction_bottom_at": "Γ", "valence_spin_splitting_meV": 0, "valence_spin_splitting_coefficient_α_eV_Å": 0, "conduction_spin_splitting_meV": 0, "conduction_spin_splitting_coefficient_α_eV_Å": 0}, "ground_state": {"method": "r²SCAN", "program": "dft", "energy_above_hull_meV_per_atom": 2, "magnetic_order": "none"}, "notes_on_the_results": {"notes": ["Without the coupling, neither edge is a threefold level that lies clear of the other bands, so no split-off energy is given."]}, "run_times": {"this_property": ["r²SCAN+SOC single point with band energies (44 atoms, 12 k-points, with a search for the band edges over many further k-points): 69 s on 16 vCPUs (AMD EPYC)."]}}